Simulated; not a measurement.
{"property": "core-level binding energies and their shifts (XPS)", "molecule": "NH3", "molecule_name": "ammonia", "structure_from": "One conformer of a single free molecule, which r²SCAN+rVV10 in our DFT code relaxed from the learned potential OrbMol's. Some such vapours are largely dimers, and some of these compounds may never have been made.", "series": ["Core levels of the hydrides of C, N, O and F, as free molecules, changing the element", "Core levels of the hydrides of group 15, as free molecules, changing the element", "Core levels of ammonia and the methylamines, as free molecules, changing the number of methyl groups", "Core levels of ammonia and the primary amines, RNH2, as free molecules, changing the group R", "Core levels of NHx, as free molecules, changing the number of H"], "definition": "A binding energy is the energy that takes one electron out of that atom's core shell, with the other electrons relaxed and the nuclei held, as in the main line of an X-ray photoelectron spectrum (XPS). It counts from the vacuum level. A shift is this line less the other, so that a positive one is a higher binding energy. Its initial-state part is the change in the depth of the shell's Kohn–Sham level without a hole, and its final-state part is the rest, which is negative where the hole is better screened. Satellites, multiplets and vibrations are left out.", "method": "Plane-wave PAW DFT in VASP 6.6.1, in r²SCAN, HSE06, RPBE and PBEsol, all on that one structure, with a cutoff of 450 eV, real-space projectors, Gaussian smearing of 0.05 eV and a cube 12 Å wide, with the Coulomb kernel cut off. The PAW files are N_GW and H. Each energy is the difference of two self-consistent total energies, with and without the hole (ΔSCF). The hole is spherical and has no spin, and the rest of the core is frozen. The runs have no spin. The electron leaves the molecule. With a hole the bands' fillings are held, with few or no empty bands, so VASP's warnings of too few bands and of their order are expected. The energy is minimised until a step gains under 3 meV, or for at most 40 steps (twice, if those still gain over 30), in PBEsol from the ground state's orbitals, and then in each other functional from the last one's. That aims at the state which grows out of the ground state, though where the hole pulls an empty level down, electrons can drift into it. Charges are Bader's, from critic2, and count the hole's own. They're only a rough guide to a shift, since a hole makes its atom's basin swell, and the border between two atoms of one element moves easily.", "scale": "The calculation gives only differences, so each functional is made to match one measured line of each element, which no shift depends on: N 1s at 405.52 eV in NH3 gas (as given by Jana and Herbert, 2023).", "known_errors": "Our lab check was on free molecules. r²SCAN missed 90 measured shifts between two gases or two atoms of one by 0.14 eV on average, or 7% of their mean size (HSE06 by 0.16 eV, RPBE by 0.21 eV and PBEsol by 0.17 eV), and by 0.8 at most, and had the right sign in 86 of the 86 of 0.2 eV or more. That met our own marks. On the molecules by which we chose the PAW files, r²SCAN's shifts differed on average from those of all-electron PySCF, whose whole core relaxes, by 0.04 eV for N (1%; 8 molecules; 0.02 eV in the final-state part alone). A line also depends on its structure: bonds 0.02 Å shorter moved one molecule's Hf 4f by 0.22 eV.", "second_code": "PySCF's runs here only serve as the reference for other gases' shifts.", "lines": [{"line": "N 1s", "atom": "N1", "which_is": "N bonded to 3 H", "atoms_like_it_with_itself": 1, "bond_lengths_ang": {"H": [1.01, 1.01, 1.01]}, "binding_energy_eV": {"r²SCAN": 405.52, "HSE06": 405.52, "RPBE": 405.52, "PBEsol": 405.52}, "in_r²SCAN": {"bader_charge_without_and_with_the_hole_e": [-1.19, -1.2]}}], "structure": {"about": "In Å. The atoms with lines are numbered.", "atoms": ["N1 0.00 0.00 0.00", "H -0.37 -0.87 -0.35", "H -0.42 0.74 -0.55", "H 0.99 0.00 -0.23"]}, "run_times": ["a molecule's ground state and core hole in PySCF, in r²SCAN (4 atoms): 9 s on 16 vCPUs (Intel Xeon).", "a molecule's ground state and core hole in PySCF, in CCSD(T) (4 atoms): 4 s on 16 vCPUs (AMD EPYC)."]}